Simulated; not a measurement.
{"formula": "Sc4AsP3", "space_group": "Cmmm", "property": "band gap", "method": {"name": "HSE06, without phonons or spin–orbit coupling", "program": "dft", "known_error": "In our tests HSE06 closed several narrow gaps, of up to 0.3 eV, and an optical one of 0.75 eV. A zero can also be false where the real crystal has a lower symmetry."}, "structure": {"cell": {"a": 7.58, "b": 10.716, "c": 3.787}, "sites": [["Sc", "4g", 0.2451, 0, 0], ["Sc", "4j", 0, 0.2476, 0.5], ["As", "2c", 0.5, 0, 0.5], ["P", "2d", 0, 0, 0.5], ["P", "4e", 0.25, 0.25, 0]], "relaxed_in": "r²SCAN", "starting_structure": "a calculated one from the Alexandria database"}, "values": {"band_gap_eV": 0.0}, "ground_state": {"method": "r²SCAN", "program": "dft", "energy_above_hull_meV_per_atom": 4, "band_gap_eV": 0.0, "magnetic_order": "none"}, "run_times": {"this_property": ["HSE06 single point with band energies (8 atoms, 96 k-points, bands at 4 k-points): 75 s on 16 vCPUs (AMD EPYC)."]}}